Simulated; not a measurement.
{"formula": "SrCaFeSnO6", "space_group": "F-43m", "property": "Mössbauer parameters", "of": {"nucleus": "119Sn"}, "method": {"name": "r²SCAN", "program": "dft", "known_error": "In our tests its isomer shifts missed 27 measured ones by 0.12 mm/s on average, and its splittings were typically a quarter off, and too large for tin(II)."}, "notes": ["The parameters are for atoms at rest. Velocities are for the γ ray of 23.87 keV. They are calculated without the U, on the structure and in the magnetic order that r²SCAN+U gave.", "The hyperfine field rests on the calculated magnetic order, leaves out its orbital and dipolar parts, and isn't given as a value. At Sb in Pd₂MnSb it was 15% too large (Phys. Rev. C 13, OSTI 7362589).", "The isomer shift is against CaSnO₃ or SnO₂, from the density at the nucleus by a straight line that is fitted to the measured shifts of 27 sites. How well it ranks similar crystals hasn't been tested.", "The values leave out spin–orbit coupling.", "The remaining notes are on the crystal's structure and ground state.", "r²SCAN+U can choose the wrong magnetic order, or give one to a crystal that really has none."], "caution": "The crystal's structure or ground state is in some doubt; see the notes after the results.", "values": {"sites": {"Sn": {"isomer_shift_mm_per_s": 0.11, "quadrupole_splitting_mm_per_s": 0, "contact_hyperfine_field_T": null}}}, "structure": {"cell": {"a": 7.869}, "sites": [["Sr", "4a", 0, 0, 0], ["Ca", "4b", 0.5, 0.5, 0.5], ["Fe", "4c", 0.25, 0.25, 0.25], ["Sn", "4d", 0.75, 0.75, 0.75], ["O", "24g", 0.0063, 0.25, 0.25]], "relaxed_in": "r²SCAN+U (U = 2.5 eV on Fe)", "starting_structure": "a calculated one from the Alexandria database"}, "ground_state": {"method": "r²SCAN+U", "program": "dft", "energy_above_hull_meV_per_atom": 118, "magnetic_order": "ferromagnetic"}, "notes_on_the_results": {"notes": ["At Sn the calculation gives a contact hyperfine field of +89.8 T, counted as positive along the crystal's net spin moment.", "By Löwdin's projections, Sn's valence shell holds 0.74 s and 1.55 p electrons. These counts move charge from anions to cations, so they compare only between sites with like neighbours, and to about 0.03 electron. In a few test crystals an s electron was worth about +3.6 mm/s of shift, and a p electron −0.4.", "The remaining notes are on the crystal's structure and ground state.", "The Fe ions lie on a symmetry axis and, by a rough count from the net moment, may have their d level partly filled, and no run started from a Jahn–Teller distortion that alternates from ion to ion. So r²SCAN+U could have missed a gap that needs such a distortion, or an order of the orbitals or charges.", "The electrons with a U may settle in several states, and this is the lowest that a search found in this cell.", "The crystal comes out as a metal with its U, which suits insulators: a U favours moments, and an order of charges or orbitals that would open a gap can be missed."]}, "run_times": {"this_property": ["r²SCAN single point, 3 runs (10 atoms, spin-polarised): from 12 s (4×4×4 k-mesh) to 44 s (9×9×9 k-mesh) on 4 vCPUs (AMD EPYC), summing to 82 s.", "r²SCAN single point with electric field gradients, 2 runs (10 atoms, spin-polarised): 19 s (12×12×12 k-mesh) and 30 s (15×15×15 k-mesh) on 16 vCPUs (AMD EPYC).", "Together these used 19 vCPU-minutes."]}}